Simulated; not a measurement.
{"formula": "La2YPt3Ge4", "space_group": "P-4m2", "property": "orbital make-up of the electronic states", "method": {"name": "r²SCAN, with Löwdin's projections of the states", "program": "our DFT code", "known_error": "In our tests on 61 crystals, our DFT code and VASP agreed within 0.05 eV on a centre and 1 point on a share nine times in ten, but another choice of orbitals often changes a share by 10 to 60% of itself, and typically moves a centre by 0.1 eV, or by 0.3 for an early metal's d and 0.7 for a metal's p."}, "notes": ["Our DFT code projects the states on free atoms' orbitals, made orthogonal by Löwdin's method, and our own script averages over energy, so counts and shares are approximate.", "A shell's centre is the mean energy of the middle 80% of its filled states, over all its element's atoms, and its marks are the means around their 10% and 90% points. Its count includes its share of the bonds, so a formally empty shell has one too.", "Energies are from the Fermi level, and states are counted down to −12 eV, or −17 for La 5d, Y 4d, Ge 4s and Ge 4p. A shell may have gaps between its marks, so its centre is a mean and needn't be a level. Weight in a distant band can pull a mark far out, and the centre too.", "Densities of states are of both spins, and are converged to about 5%, except beside narrow peaks and in dips. Those at the Fermi level are averaged over about 0.1 eV, so beside a steep edge they take in its tail.", "The rest of the states lies in shells that aren't named, such as most elements' outer s, or in no orbital, as between the atoms. Most metals' empty p shells aren't projected on, so their neighbours' counts and shares take in part of that weight.", "The d shells of La and Y are wide enough to take in part of the neighbours' states, so their weight in the filled states and at the Fermi level can be too high.", "The f shell of La is empty in the free atom, so its count is mixed in from other states, and its weight in the filled states and at the Fermi level depends much on the projection.", "These states are calculated without spin–orbit coupling, which would split Pt 5d."], "structure": {"cell": {"a": 4.358, "c": 11.142}, "sites": [["La", "2g", 0, 0.5, 0.2706], ["Y", "1a", 0, 0, 0], ["Pt", "1b", 0.5, 0.5, 0], ["Pt", "2g", 0, 0.5, 0.6119], ["Ge", "1c", 0.5, 0.5, 0.5], ["Ge", "1d", 0, 0, 0.5], ["Ge", "2g", 0, 0.5, 0.8367]], "relaxed_in": "r²SCAN", "starting_structure": "a calculated one from the Alexandria database"}, "values": {"filled_shells": {"La 5d": {"electrons_per_atom": 2.1, "centre_eV": -2.62, "lower_mark_eV": -7.8, "upper_mark_eV": -0.5}, "La 4f": {"electrons_per_atom": 0.2, "centre_eV": -1.65, "lower_mark_eV": -5.3, "upper_mark_eV": -0.2}, "Y 4d": {"electrons_per_atom": 2.1, "centre_eV": -2.41, "lower_mark_eV": -6.8, "upper_mark_eV": -0.4}, "Pt 5d": {"electrons_per_atom": 8.9, "centre_eV": -3.74, "lower_mark_eV": -5.6, "upper_mark_eV": -1.9}, "Ge 4s": {"electrons_per_atom": 1.4, "centre_eV": -8.74, "lower_mark_eV": -10.9, "upper_mark_eV": -3.0}, "Ge 4p": {"electrons_per_atom": 2.8, "centre_eV": -3.07, "lower_mark_eV": -6.2, "upper_mark_eV": -0.6}}, "states_at_the_fermi_level_per_eV_per_atom": 0.36, "mean_states_per_eV_per_atom_in_ranges_from_the_fermi_level": {"−1.5 to 0 eV": 0.59, "−0.3 to 0 eV": 0.39, "0 to 0.3 eV": 0.35, "0 to 1.5 eV": 0.47}, "shares_at_the_fermi_level_percent": {"Ge 4p": 31, "Pt 5d": 20, "La 5d": 19, "Y 4d": 12, "Ge 4s": 6, "La 4f": 4, "the rest": 7}, "states_at_the_fermi_level_per_eV_per_atom_of_its_element": {"La 5d": 0.34, "La 4f": 0.08, "Y 4d": 0.43, "Pt 5d": 0.24, "Ge 4s": 0.057, "Ge 4p": 0.28}}, "ground_state": {"method": "r²SCAN", "program": "our DFT code", "energy_above_hull_meV_per_atom": 110, "magnetic_order": "none"}, "notes_on_the_results": {"notes": ["Within 1.5 eV of the Fermi level the density of states, per eV and atom and averaged over about 0.1 eV, is highest (0.97) at the lower end of that range. Within 1.5 eV of the Fermi level it is lowest (0.19) at +0.65 eV."]}, "run_times": {"this_property": ["Our DFT code, r²SCAN single point with density of states (10 atoms, 256 k-points, 1,350-point k-mesh for the density of states): 48 s on 16 vCPUs (Intel Xeon)."]}}